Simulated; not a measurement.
{"formula": "CsGaI4", "space_group": "I-4", "property": "orbital make-up of the electronic states", "method": {"name": "r²SCAN+rVV10, with Löwdin's projections of the states", "program": "our DFT code", "known_error": "In our tests on 61 crystals, our DFT code and VASP agreed within 0.05 eV on a centre and 1 point on a share nine times in ten, but another choice of orbitals often changes a share by 10 to 60% of itself, and typically moves a centre by 0.1 eV, or by 0.3 for an early metal's d and 0.7 for a metal's p."}, "notes": ["Our DFT code projects the states on free atoms' orbitals, made orthogonal by Löwdin's method, and our own script averages over energy, so counts and shares are approximate.", "A shell's centre is the mean energy of the middle 80% of its filled states, over all its element's atoms, and its marks are the means around their 10% and 90% points. Its count includes its share of the bonds, so a formally empty shell has one too.", "Energies are from the valence-band top, and states are counted down to −17 eV. A shell may have gaps between its marks, so its centre is a mean and needn't be a level. Weight in a distant band can pull a mark far out, and the centre too.", "The shares of the highest filled and the lowest empty state are means over any states that are degenerate with them. Those within 0.3 eV can differ, since a flatter band nearby can outweigh that state.", "The rest of the states lies in shells that aren't named, such as most elements' outer s, or in no orbital, as between the atoms. Most metals' empty p shells aren't projected on, so their neighbours' counts and shares take in part of that weight.", "The empty d shell of Cs isn't projected on, so the other atoms' shares take in part of that weight.", "These states are calculated without spin–orbit coupling, which would split Cs 5p and I 5p.", "The remaining notes are on the crystal's structure and ground state.", "The gap of a halide in r²SCAN+rVV10 is typically 25 to 35% too narrow, by our tests.", "With spin–orbit coupling a gap in r²SCAN+rVV10 is usually too narrow, so it needn't be nearer the real one than the gap without."], "structure": {"cell": {"a": 9.185, "c": 6.143}, "sites": [["Cs", "2a", 0, 0, 0], ["Ga", "2c", 0, 0.5, 0.25], ["I", "8g", 0.1125, 0.2984, 0.4839]], "relaxed_in": "r²SCAN+rVV10", "starting_structure": "a calculated one from the Alexandria database"}, "values": {"filled_shells": {"Cs 5p": {"electrons_per_atom": 6.0, "centre_eV": -7.35, "lower_mark_eV": -7.4, "upper_mark_eV": -7.3}, "Ga 4s": {"electrons_per_atom": 1.1, "centre_eV": -6.66, "lower_mark_eV": -12.2, "upper_mark_eV": -5.2}, "Ga 4p": {"electrons_per_atom": 1.8, "centre_eV": null, "lower_mark_eV": null, "upper_mark_eV": -1.7}, "I 5p": {"electrons_per_atom": 5.3, "centre_eV": -1.2, "lower_mark_eV": -3.1, "upper_mark_eV": -0.2}}, "shares_within_0.3_eV_of_the_valence_band_top_percent": {"I 5p": 98, "the rest": 1}, "shares_within_0.3_eV_of_the_conduction_band_bottom_percent": {"I 5p": 49, "Ga 4s": 38, "the rest": 13}, "shares_of_the_highest_filled_state_percent": {"I 5p": 99, "the rest": 1}, "shares_of_the_lowest_empty_state_percent": {"I 5p": 49, "Ga 4s": 37, "the rest": 14}}, "ground_state": {"method": "r²SCAN+rVV10", "program": "our DFT code", "energy_above_hull_meV_per_atom": 0, "magnetic_order": "none"}, "notes_on_the_results": {"notes": ["Part of Ga 4p lies far down, among the s bands, which pull its lower mark down to −11.5 eV, and can pull its centre too, which comes out at −4.94 eV, so neither is given as a value.", "The highest energy at which Cs 5p holds most of the states is −7.28 eV, and the next band begins 1.85 eV above that."]}, "run_times": {"this_property": ["Our DFT code, r²SCAN+rVV10 single point with density of states (6 atoms, 5×5×5 k-mesh, 11×11×11 k-mesh for the density of states): 61 s on 16 vCPUs (Intel Xeon)."]}}